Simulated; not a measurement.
{"material": "amorphous Si₅₉B₂₉Al₇Ba₅ oxide", "nominal_atomic_percent": {"Al": 2.53, "B": 10.47, "Ba": 1.81, "O": 63.9, "Si": 21.3}, "how_its_cells_were_made": "The learned potential PET-MAD-S 1.6 cooled 6 melts of about 100 atoms (starting temperature 4100 to 4500 K) at 110 to 120 K/ps, with its pressure corrected to DFT's, to 45% of their starting temperature, and then to 300 K in a few ps. VASP, in r²SCAN+rVV10 without spin, then relaxed each glass's atoms and volume at 0 K. Springs kept the hot anions from pairing. So fast a quench leaves more disorder than a real glass has, and the composition may really crystallise or unmix.", "cell": "Number 3 of 6. One cell's values scatter about the glass's.", "atoms_in_the_cell": {"Al": 2, "B": 10, "Ba": 2, "O": 62, "Si": 21}, "structure": {"method": "A learned potential's quench, last relaxed in r²SCAN+rVV10 by our DFT code.", "cubic_cell_side_angstrom": 11.2, "positions_angstrom": {"Al": [[8.83, 9.46, 8.09], [4.12, 6.4, 3.13]], "B": [[9.11, 8.18, 0.82], [5.76, 4.57, 4.53], [4.14, 7.51, 8.84], [4.3, 4.64, 1.14], [1.96, 1.61, 3.97], [4.71, 3.55, 6.41], [7.71, 1.6, 8.4], [10.71, 5.1, 8.36], [1.94, 10.27, 1.45], [2.53, 2.4, 6.15]], "Ba": [[6.0, 7.66, 0.34], [5.35, 10.62, 6.74]], "O": [[4.72, 5.4, 4.4], [4.52, 4.56, 7.3], [9.27, 10.92, 8.79], [8.58, 7.72, 2.01], [2.56, 10.25, 0.19], [4.26, 10.07, 4.35], [2.04, 5.22, 6.92], [10.33, 2.0, 6.56], [3.91, 8.35, 10.09], [8.62, 2.05, 9.32], [8.85, 7.35, 10.96], [0.72, 6.37, 4.98], [6.87, 4.62, 3.69], [0.04, 1.4, 9.01], [3.25, 6.4, 8.9], [11.12, 3.82, 8.32], [1.69, 2.15, 7.16], [6.83, 7.54, 6.45], [2.42, 6.7, 3.0], [8.81, 2.92, 2.83], [5.08, 7.86, 3.03], [6.62, 0.79, 8.76], [1.85, 0.36, 4.44], [1.54, 8.78, 4.35], [7.18, 8.98, 8.61], [3.74, 3.78, 2.06], [1.37, 7.82, 7.09], [9.9, 8.23, 8.67], [6.97, 1.14, 2.63], [4.7, 5.85, 1.56], [2.68, 10.02, 6.14], [5.76, 10.12, 2.1], [4.41, 10.83, 9.54], [4.41, 1.25, 2.03], [10.97, 7.46, 2.91], [8.57, 1.16, 4.74], [8.52, 9.57, 6.37], [5.74, 3.59, 5.51], [5.5, 7.02, 8.87], [10.75, 5.89, 7.25], [0.59, 10.56, 1.5], [2.67, 10.05, 2.54], [2.73, 3.85, 9.11], [10.26, 5.65, 9.54], [4.75, 2.21, 9.61], [6.7, 9.35, 4.52], [7.95, 6.45, 8.68], [1.93, 1.9, 2.62], [7.73, 1.9, 7.07], [8.76, 3.72, 5.32], [4.45, 4.31, 11.03], [9.31, 5.44, 3.28], [3.9, 2.42, 6.42], [2.13, 2.64, 4.86], [3.94, 8.36, 7.65], [2.12, 9.79, 8.75], [9.48, 0.27, 2.45], [8.78, 7.62, 4.59], [2.78, 2.29, 0.14], [9.59, 9.43, 0.68], [10.02, 0.71, 11.19], [6.12, 0.61, 0.15]], "Si": [[3.18, 9.8, 9.99], [1.17, 7.33, 3.76], [9.44, 7.04, 3.24], [10.26, 10.84, 1.17], [8.87, 2.22, 5.94], [5.47, 0.81, 9.89], [0.2, 2.36, 7.73], [0.94, 6.36, 6.56], [2.45, 8.99, 7.34], [3.62, 3.16, 10.25], [8.43, 4.19, 3.79], [9.82, 0.94, 9.62], [6.82, 7.48, 8.1], [5.41, 9.32, 3.5], [3.16, 5.04, 8.08], [8.5, 1.35, 3.12], [7.76, 8.5, 5.47], [9.31, 6.96, 9.42], [3.19, 2.29, 1.72], [2.54, 10.07, 4.31], [5.8, 0.51, 1.74]]}}, "density": {"method": "The volume that VASP's r²SCAN+rVV10 gave after the learned potential's quench.", "known_error": "It was 4% from the measured density (root mean square) in 45 oxide glasses and dense films.", "g_per_cm3": 2.39}, "thermal_conductivity": {"method": "Calculated by the harmonic theory of Allen and Feldman, in r²SCAN+rVV10 without spin, by our plane-wave PAW DFT code. That relaxed the cell's atoms again at its volume, to 0.003 eV/Å, and found its force constants by perturbation theory, at 500 eV and Γ. They were interpolated to 4×4×4 wavevectors, with the long-ranged forces of the Born charges. A mode's diffusivity sums its couplings to the others by the heat flux, and we gave that sum's delta function a Gaussian's standard deviation of 1.7 meV, which is four spacings of the lower half of the modes. The modes have Bose–Einstein statistics, and the structure is frozen at every temperature. Anharmonicity, the long free paths of sound waves, any electrons' heat and a film's interfaces are left out.", "known_error": "It usually reads low, and it failed its check on films. For about 55 bulk oxide glasses at room temperature, it gave a median 0.8 of the measured value, and 0.65 to 1.1 for eight in ten. About a quarter of those were measured as diffusivities, which we multiplied by our own heat capacities. For 19 oxide and nitride films the median was 0.8 too, but that range was 0.5 to 1.6, and it predicted the changes between one laboratory's films no better than assuming none. In–Zn and In–Ga–Zn oxides read 0.45 to 0.75, and no oxide of Hf or Zr could be checked. Other temperatures are nearly unchecked, and the cold values can be much lower still, as Si₃N₄'s was at 100 K.", "at_300_k_w_per_m_k": 0.798, "along_x_y_and_z_at_300_k_w_per_m_k": [0.703, 0.762, 0.93], "by_temperature_w_per_m_k": {"100 K": 0.415, "150 K": 0.56, "200 K": 0.663, "250 K": 0.74, "300 K": 0.798, "400 K": 0.881, "500 K": 0.935, "600 K": 0.972}}, "dielectric_response": {"method": "Perturbation theory in r²SCAN+rVV10 by our DFT code, on a shifted 2×2×2 mesh, with the ions' part from the harmonic modes at Γ. One soft mode can dominate that part in a cell.", "known_error": "These weren't themselves checked against measurements. In 356 oxide cells both constants were a median 2% above those of a method in VASP, whose static constant erred by about 25% against measured oxides. That one was 1.6 to 1.8 times too high for five of nine films with much La or Zr, and only 0.4 to 0.6 of the four highest measured constants, those of Nb₂O₅, SrTa₂O₆, LaLuO₃ and a bismuth borate.", "electronic_dielectric_constant": 2.21, "static_dielectric_constant": 4.53, "mean_born_charges_e": {"Al": 2.57, "B": 2.24, "Ba": 2.54, "O": -1.62, "Si": 3.22}}, "run_times": ["r²SCAN+rVV10 relaxation, perturbation theory with a field and Allen–Feldman sums in our DFT code (97 atoms): 410 s on 16 vCPUs (AMD EPYC)."]}